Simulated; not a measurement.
{"series": "A free film of ZrO2 with faces that come from the fluorite cube's {111}, 3 layers of cations thick, with its lattice free, bare", "what_changes": "the phase and its face", "about": "These values are gathered from the members' own records, and the series may have further members that aren't given here. A pair of members is compared in the methods that have both. The methods disagree on it if two put it in opposite orders, each by more than any stated margin, and it's otherwise too close to tell if one is within that margin. Signs are counted likewise. A percentage is null where the mean size is within the margin. Agreement between methods doesn't show that they're right.", "quantities": [{"quantity": "the mean surface energy of its two faces, in J/m²", "methods_and_checks": ["Single points, in VASP unless another code is named, on r²SCAN+rVV10 structures that the learned potential PET-MAD searched, at 0 K with static nuclei. One-shot HSE06 is HSE06's energy and levels on r²SCAN+rVV10's orbitals, without self-consistency. r²SCAN+rVV10's bare surface energies, as means over Wulff shapes, against 17 measured on oxides, nearly all by calorimetry on powders: 28% off on average (our mark is 25%), and 7 are too large in size; the changes between them are 79% off (mark 50%), and 37 of 49 go the right way. This missed our marks. The measurements disagree too: monoclinic ZrO2 has 3.45 J/m² by its heat of solution (Radha et al., 2009), and 1.93 by that of adsorbing water (Drazin and Castro, 2015). r²SCAN+rVV10's shifts of the outer atoms, against 18 from diffraction on TiO2, Al2O3, MgO and ZnO: 64% off on average (our mark is 40%), and 12 are too large in size; 16 of 18 have the right sign. This missed our marks. A search with twice the effort, from another seed, found a lower form, by over 0.02 J/m², in 0 of 40 bare films that keep their phase. The largest gain was 0.00 J/m², or 0% of their mean surface energy. The records give the forms so found, but a film with no such start may have missed as much."], "members": [{"member": "monoclinic (P2₁/c), (-111)", "r²SCAN+rVV10": 1.312, "r²SCAN": 1.106, "PBEsol": 1.018, "LDA": 1.19, "one-shot HSE06": 0.991, "HSE06": 0.99}, {"member": "monoclinic (P2₁/c), (111)", "r²SCAN+rVV10": 1.438, "r²SCAN": 1.238, "PBEsol": 1.162, "LDA": 1.35, "one-shot HSE06": 1.122, "HSE06": 1.122}, {"member": "polar orthorhombic (Pca2₁), (111)", "note": "It has left its phase, as it was cut."}, {"member": "tetragonal (P4₂/nmc), (101)", "note": "It has left its phase, as it was cut, and its middle fits the cubic (Fm-3m) crystal."}], "agreement": {"margin": 0.02, "all methods": {"on_each_member's_sign": {"agree": 2, "disagree": 0}, "on_each_pair's_order": {"agree": 1, "disagree": 0}}, "r²SCAN against r²SCAN+rVV10": {"on_each_member's_sign": {"agree": 2, "disagree": 0}, "on_each_pair's_order": {"agree": 1, "disagree": 0}, "mean_difference": -0.203, "mean_absolute_difference_as_percent_of_the_mean_size": 14.8, "mean_absolute_difference_in_changes_between_members_as_percent_of_their_mean_size": 4.8}, "PBEsol against r²SCAN+rVV10": {"on_each_member's_sign": {"agree": 2, "disagree": 0}, "on_each_pair's_order": {"agree": 1, "disagree": 0}, "mean_difference": -0.285, "mean_absolute_difference_as_percent_of_the_mean_size": 20.7, "mean_absolute_difference_in_changes_between_members_as_percent_of_their_mean_size": 14.3}, "LDA against r²SCAN+rVV10": {"on_each_member's_sign": {"agree": 2, "disagree": 0}, "on_each_pair's_order": {"agree": 1, "disagree": 0}, "mean_difference": -0.105, "mean_absolute_difference_as_percent_of_the_mean_size": 7.6, "mean_absolute_difference_in_changes_between_members_as_percent_of_their_mean_size": 27.0}, "one-shot HSE06 against r²SCAN+rVV10": {"on_each_member's_sign": {"agree": 2, "disagree": 0}, "on_each_pair's_order": {"agree": 1, "disagree": 0}, "mean_difference": -0.318, "mean_absolute_difference_as_percent_of_the_mean_size": 23.2, "mean_absolute_difference_in_changes_between_members_as_percent_of_their_mean_size": 4.0}, "HSE06 against r²SCAN+rVV10": {"on_each_member's_sign": {"agree": 2, "disagree": 0}, "on_each_pair's_order": {"agree": 1, "disagree": 0}, "mean_difference": -0.319, "mean_absolute_difference_as_percent_of_the_mean_size": 23.2, "mean_absolute_difference_in_changes_between_members_as_percent_of_their_mean_size": 4.8}}}, {"quantity": "the film's energy over the compound's usual crystal, in meV per cation", "methods_and_checks": ["Single points, in VASP unless another code is named, on r²SCAN+rVV10 structures that the learned potential PET-MAD searched, at 0 K with static nuclei. One-shot HSE06 is HSE06's energy and levels on r²SCAN+rVV10's orbitals, without self-consistency. r²SCAN+rVV10's bare surface energies, as means over Wulff shapes, against 17 measured on oxides, nearly all by calorimetry on powders: 28% off on average (our mark is 25%), and 7 are too large in size; the changes between them are 79% off (mark 50%), and 37 of 49 go the right way. This missed our marks. The measurements disagree too: monoclinic ZrO2 has 3.45 J/m² by its heat of solution (Radha et al., 2009), and 1.93 by that of adsorbing water (Drazin and Castro, 2015). r²SCAN+rVV10's shifts of the outer atoms, against 18 from diffraction on TiO2, Al2O3, MgO and ZnO: 64% off on average (our mark is 40%), and 12 are too large in size; 16 of 18 have the right sign. This missed our marks. A search with twice the effort, from another seed, found a lower form, by over 0.02 J/m², in 0 of 40 bare films that keep their phase. The largest gain was 0.00 J/m², or 0% of their mean surface energy. The records give the forms so found, but a film with no such start may have missed as much."], "members": [{"member": "monoclinic (P2₁/c), (-111)", "r²SCAN+rVV10": 605.9, "r²SCAN": 510.7, "PBEsol": 470.0, "LDA": 549.5, "one-shot HSE06": 457.7, "HSE06": 457.3}, {"member": "monoclinic (P2₁/c), (111)", "r²SCAN+rVV10": 739.0, "r²SCAN": 636.6, "PBEsol": 597.4, "LDA": 694.0, "one-shot HSE06": 576.5, "HSE06": 576.6}, {"member": "polar orthorhombic (Pca2₁), (111)", "note": "It has left its phase, as it was cut.", "r²SCAN+rVV10": 623.8, "r²SCAN": 552.6, "PBEsol": 507.5, "LDA": 555.4, "one-shot HSE06": 511.7, "HSE06": 509.8}, {"member": "tetragonal (P4₂/nmc), (101)", "note": "It has left its phase, as it was cut, and its middle fits the cubic (Fm-3m) crystal.", "r²SCAN+rVV10": 631.9, "r²SCAN": 564.1, "PBEsol": 514.6, "LDA": 549.8, "one-shot HSE06": 521.1, "HSE06": 518.0}], "agreement": {"margin": 5.0, "all methods": {"on_each_member's_sign": {"agree": 4, "disagree": 0}, "on_each_pair's_order": {"agree": 4, "disagree": 1, "too_close_to_tell": 1}}, "r²SCAN against r²SCAN+rVV10": {"on_each_member's_sign": {"agree": 4, "disagree": 0}, "on_each_pair's_order": {"agree": 6, "disagree": 0}, "mean_difference": -84.1, "mean_absolute_difference_as_percent_of_the_mean_size": 12.9, "mean_absolute_difference_in_changes_between_members_as_percent_of_their_mean_size": 31.4}, "PBEsol against r²SCAN+rVV10": {"on_each_member's_sign": {"agree": 4, "disagree": 0}, "on_each_pair's_order": {"agree": 6, "disagree": 0}, "mean_difference": -128.0, "mean_absolute_difference_as_percent_of_the_mean_size": 19.7, "mean_absolute_difference_in_changes_between_members_as_percent_of_their_mean_size": 23.2}, "LDA against r²SCAN+rVV10": {"on_each_member's_sign": {"agree": 4, "disagree": 0}, "on_each_pair's_order": {"agree": 4, "disagree": 1, "too_close_to_tell": 1}, "mean_difference": -63.0, "mean_absolute_difference_as_percent_of_the_mean_size": 9.7, "mean_absolute_difference_in_changes_between_members_as_percent_of_their_mean_size": 30.3}, "one-shot HSE06 against r²SCAN+rVV10": {"on_each_member's_sign": {"agree": 4, "disagree": 0}, "on_each_pair's_order": {"agree": 6, "disagree": 0}, "mean_difference": -133.0, "mean_absolute_difference_as_percent_of_the_mean_size": 20.5, "mean_absolute_difference_in_changes_between_members_as_percent_of_their_mean_size": 46.9}, "HSE06 against r²SCAN+rVV10": {"on_each_member's_sign": {"agree": 4, "disagree": 0}, "on_each_pair's_order": {"agree": 6, "disagree": 0}, "mean_difference": -135.0, "mean_absolute_difference_as_percent_of_the_mean_size": 20.7, "mean_absolute_difference_in_changes_between_members_as_percent_of_their_mean_size": 44.2}}}, {"quantity": "the film's gap, in eV", "methods_and_checks": ["Single points, in VASP unless another code is named, on r²SCAN+rVV10 structures that the learned potential PET-MAD searched, at 0 K with static nuclei. One-shot HSE06 is HSE06's energy and levels on r²SCAN+rVV10's orbitals, without self-consistency. The crystals' ionisation energies in HSE06, one-shot or self-consistent, against 9 from photoemission on oxides and GaN: 7% off on average (our mark is 10%), and 3 are too large in size; the changes between them are 71% off (mark 50%), and 24 of 27 go the right way. This missed our marks. A search with twice the effort, from another seed, found a lower form, by over 0.02 J/m², in 0 of 40 bare films that keep their phase. The largest gain was 0.00 J/m², or 0% of their mean surface energy. The records give the forms so found, but a film with no such start may have missed as much. One-shot gaps are wider than self-consistent ones by 10% in TiO2, 32% in CeO2, and within 5% of them in our other compounds that had both."], "members": [{"member": "monoclinic (P2₁/c), (-111)", "r²SCAN+rVV10": 4.08, "one-shot HSE06": 5.26, "HSE06": 5.16}, {"member": "monoclinic (P2₁/c), (111)", "r²SCAN+rVV10": 4.36, "one-shot HSE06": 5.58, "HSE06": 5.48}, {"member": "polar orthorhombic (Pca2₁), (111)", "note": "It has left its phase, as it was cut.", "r²SCAN+rVV10": 4.5, "one-shot HSE06": 5.74, "HSE06": 5.64}, {"member": "tetragonal (P4₂/nmc), (101)", "note": "It has left its phase, as it was cut, and its middle fits the cubic (Fm-3m) crystal.", "r²SCAN+rVV10": 4.35, "one-shot HSE06": 5.57, "HSE06": 5.47}], "agreement": {"margin": 0.05, "all methods": {"on_each_member's_sign": {"agree": 4, "disagree": 0}, "on_each_pair's_order": {"agree": 5, "disagree": 0, "too_close_to_tell": 1}}, "one-shot HSE06 against r²SCAN+rVV10": {"on_each_member's_sign": {"agree": 4, "disagree": 0}, "on_each_pair's_order": {"agree": 5, "disagree": 0, "too_close_to_tell": 1}, "mean_difference": 1.22, "mean_absolute_difference_as_percent_of_the_mean_size": 28.1, "mean_absolute_difference_in_changes_between_members_as_percent_of_their_mean_size": 14.2}, "HSE06 against r²SCAN+rVV10": {"on_each_member's_sign": {"agree": 4, "disagree": 0}, "on_each_pair's_order": {"agree": 5, "disagree": 0, "too_close_to_tell": 1}, "mean_difference": 1.11, "mean_absolute_difference_as_percent_of_the_mean_size": 25.8, "mean_absolute_difference_in_changes_between_members_as_percent_of_their_mean_size": 14.2}}}, {"quantity": "the crystal's ionisation energy through the film's faces, as their mean, in eV", "methods_and_checks": ["Single points, in VASP unless another code is named, on r²SCAN+rVV10 structures that the learned potential PET-MAD searched, at 0 K with static nuclei. One-shot HSE06 is HSE06's energy and levels on r²SCAN+rVV10's orbitals, without self-consistency. The crystals' ionisation energies in HSE06, one-shot or self-consistent, against 9 from photoemission on oxides and GaN: 7% off on average (our mark is 10%), and 3 are too large in size; the changes between them are 71% off (mark 50%), and 24 of 27 go the right way. This missed our marks. A search with twice the effort, from another seed, found a lower form, by over 0.02 J/m², in 0 of 40 bare films that keep their phase. The largest gain was 0.00 J/m², or 0% of their mean surface energy. The records give the forms so found, but a film with no such start may have missed as much. One-shot gaps are wider than self-consistent ones by 10% in TiO2, 32% in CeO2, and within 5% of them in our other compounds that had both."], "members": [{"member": "monoclinic (P2₁/c), (-111)", "r²SCAN+rVV10": 7.16, "one-shot HSE06": 7.89, "HSE06": 7.85}, {"member": "monoclinic (P2₁/c), (111)", "r²SCAN+rVV10": 7.24, "one-shot HSE06": 7.97, "HSE06": 7.93}, {"member": "polar orthorhombic (Pca2₁), (111)", "note": "It has left its phase, as it was cut."}, {"member": "tetragonal (P4₂/nmc), (101)", "note": "It has left its phase, as it was cut, and its middle fits the cubic (Fm-3m) crystal."}], "agreement": {"margin": 0.05, "all methods": {"on_each_member's_sign": {"agree": 2, "disagree": 0}, "on_each_pair's_order": {"agree": 1, "disagree": 0}}, "one-shot HSE06 against r²SCAN+rVV10": {"on_each_member's_sign": {"agree": 2, "disagree": 0}, "on_each_pair's_order": {"agree": 1, "disagree": 0}, "mean_difference": 0.73, "mean_absolute_difference_as_percent_of_the_mean_size": 10.1, "mean_absolute_difference_in_changes_between_members_as_percent_of_their_mean_size": 0.0}, "HSE06 against r²SCAN+rVV10": {"on_each_member's_sign": {"agree": 2, "disagree": 0}, "on_each_pair's_order": {"agree": 1, "disagree": 0}, "mean_difference": 0.69, "mean_absolute_difference_as_percent_of_the_mean_size": 9.6, "mean_absolute_difference_in_changes_between_members_as_percent_of_their_mean_size": 0.0}}}, {"quantity": "the mean strain of the free lattice, in per cent", "methods_and_checks": ["Single points, in VASP unless another code is named, on r²SCAN+rVV10 structures that the learned potential PET-MAD searched, at 0 K with static nuclei. One-shot HSE06 is HSE06's energy and levels on r²SCAN+rVV10's orbitals, without self-consistency. It hasn't been checked against measurements. A search with twice the effort, from another seed, found a lower form, by over 0.02 J/m², in 0 of 40 bare films that keep their phase. The largest gain was 0.00 J/m², or 0% of their mean surface energy. The records give the forms so found, but a film with no such start may have missed as much."], "members": [{"member": "monoclinic (P2₁/c), (-111)", "r²SCAN+rVV10": -1.41}, {"member": "monoclinic (P2₁/c), (111)", "r²SCAN+rVV10": -2.3}, {"member": "polar orthorhombic (Pca2₁), (111)", "note": "It has left its phase, as it was cut.", "r²SCAN+rVV10": -5.8}, {"member": "tetragonal (P4₂/nmc), (101)", "note": "It has left its phase, as it was cut, and its middle fits the cubic (Fm-3m) crystal.", "r²SCAN+rVV10": -4.39}]}]}